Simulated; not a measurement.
{"formula": "Sr2Pd4SnSi3", "space_group": "P-4m2", "property": "Mössbauer parameters", "of": {"nucleus": "119Sn"}, "method": {"name": "r²SCAN", "program": "dft", "known_error": "In our tests its isomer shifts missed 27 measured ones by 0.12 mm/s on average, and its splittings were typically a quarter off, and too large for tin(II)."}, "notes": ["The parameters are for atoms at rest. Velocities are for the γ ray of 23.87 keV. The splitting has the sign of eQVzz, for the excited level's tabulated quadrupole moment Q of −132 mb (Stone, IAEA, INDC(NDS)-0833, 2021).", "The isomer shift is against CaSnO₃ or SnO₂, from the density at the nucleus by a straight line that is fitted to the measured shifts of 27 sites. How well it ranks similar crystals hasn't been tested.", "Spin–orbit coupling is left out, which can move the gradients at and beside Sn. In our tests it moved some heavy elements' by next to nothing, and Bi's in Bi₂Se₃ by over half."], "values": {"sites": {"Sn": {"isomer_shift_mm_per_s": 1.83, "quadrupole_splitting_mm_per_s": 1.53, "Vzz_1e21_V_per_m2": -18.4, "asymmetry": 0, "Vzz_axis": "along c"}}}, "structure": {"cell": {"a": 4.348, "c": 10.37}, "sites": [["Sr", "2g", 0, 0.5, 0.2439], ["Pd", "1a", 0, 0, 0], ["Pd", "1b", 0.5, 0.5, 0], ["Pd", "2g", 0, 0.5, 0.6468], ["Sn", "1c", 0.5, 0.5, 0.5], ["Si", "1d", 0, 0, 0.5], ["Si", "2g", 0, 0.5, 0.885]], "relaxed_in": "r²SCAN", "starting_structure": "a calculated one from the Alexandria database"}, "ground_state": {"method": "r²SCAN", "program": "dft", "energy_above_hull_meV_per_atom": 45, "magnetic_order": "none"}, "notes_on_the_results": {"notes": ["By Löwdin's projections, Sn's valence shell holds 1.32 s and 2.67 p electrons, of which the p orbital along the axis of Vzz holds 1.06 electrons, and the two across it 0.81 each on average. These counts move charge from anions to cations, so they compare only between sites with like neighbours, and to about 0.03 electron. In our tests such counts followed large changes of a gradient, but not always those of about 10%. In a few test crystals an s electron was worth about +3.6 mm/s of shift, and a p electron −0.4."]}, "run_times": {"this_property": ["r²SCAN single point with electric field gradients (10 atoms, 2,000 k-points): 22 s on 16 vCPUs (AMD EPYC).", "r²SCAN single point with electric field gradients (10 atoms, 968 k-points): 43 s on 4 vCPUs (AMD EPYC).", "r²SCAN single point (10 atoms, 432 k-points): 41 s on 4 vCPUs (AMD EPYC).", "Together these used 11 vCPU-minutes."]}}